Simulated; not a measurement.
{"formula": "C6H14Mo2N2O8S4Zn", "space_group": "P2_1", "property": "band gap", "method": {"name": "HSE06, without phonons or spin–orbit coupling, but for the values that name the coupling", "program": "dft", "known_error": "In our tests on 25 oxides of early transition metals to which it gave 2 to 4 eV, HSE06 missed the measured gap, mostly an edge of absorption, by 0.4 eV on average, and was usually too wide."}, "notes": ["Coordinates of k are in the reciprocal axes of the conventional cell."], "structure": {"cell": {"a": 8.618, "b": 10.259, "c": 9.826, "beta": 108.42}, "sites": [["N", "2a", 0.0172, 0.0015, 0.4853], ["N", "2a", 0.1753, 0.1599, 0.9953], ["H", "2a", 0.0536, 0.4534, 0.7378], ["H", "2a", 0.0796, 0.5645, 0.5354], ["H", "2a", 0.1168, 0.0576, 0.4901], ["H", "2a", 0.1002, 0.0822, 0.992], ["H", "2a", 0.136, 0.7604, 0.3052], ["H", "2a", 0.1632, 0.1853, 0.8916], ["H", "2a", 0.2389, 0.9083, 0.3682], ["H", "2a", 0.3372, 0.3313, 0.4799], ["H", "2a", 0.3439, 0.1351, 0.6538], ["H", "2a", 0.3774, 0.0305, 0.0257], ["H", "2a", 0.4152, 0.7116, 0.8959], ["H", "2a", 0.4296, 0.1261, 0.5328], ["H", "2a", 0.4429, 0.2395, 0.9313], ["H", "2a", 0.4774, 0.4202, 0.581], ["Zn", "2a", 0.4653, 0.8904, 0.6582], ["Mo", "2a", 0.0571, 0.8885, 0.6927], ["Mo", "2a", 0.1124, 0.3304, 0.1116], ["C", "2a", 0.0102, 0.4066, 0.6327], ["C", "2a", 0.1356, 0.3091, 0.6164], ["C", "2a", 0.1512, 0.8381, 0.384], ["C", "2a", 0.3466, 0.122, 0.0678], ["C", "2a", 0.3705, 0.1107, 0.2273], ["C", "2a", 0.4567, 0.2306, 0.045], ["O", "2a", 0, 0.3995, 0.9555], ["O", "2a", 0.135, 0.2925, 0.4867], ["O", "2a", 0.2192, 0.9809, 0.7826], ["O", "2a", 0.2265, 0.2484, 0.7198], ["O", "2a", 0.2855, 0.1907, 0.2737], ["O", "2a", 0.3899, 0.0748, 0.5977], ["O", "2a", 0.4547, 0.3493, 0.5085], ["O", "2a", 0.4738, 0.0341, 0.3021], ["S", "2a", 0.0799, 0.7015, 0.8297], ["S", "2a", 0.1633, 0.5019, 0.2749], ["S", "2a", 0.229, 0.7646, 0.5641], ["S", "2a", 0.3957, 0.3882, 0.1018]], "relaxed_in": "r²SCAN+rVV10", "starting_structure": "a measured one from the Crystallography Open Database"}, "values": {"band_gap_eV": 3.68, "gap_type": "direct", "valence_top_at": "zone-boundary point k = (0, 0, 0.5)", "conduction_bottom_at": "zone-boundary point k = (0, 0, 0.5)", "least_direct_gap_eV": 3.68, "band_gap_with_spin_orbit_eV": 3.66}, "ground_state": {"method": "r²SCAN+rVV10", "program": "dft", "energy_above_hull_meV_per_atom": 136, "band_gap_eV": 2.72, "magnetic_order": "none"}, "notes_on_the_results": {"notes": ["The gap with spin–orbit coupling is HSE06's, less the 0.02 eV that the coupling takes from the gap in r²SCAN on this structure."]}, "run_times": {"this_property": ["HSE06 single point with band energies (74 atoms, 12 k-points, bands at 6 k-points): 65 s on 32 vCPUs (AMD EPYC).", "r²SCAN single point, 2 runs (74 atoms): 13 s (16 k-points) and 31 s (48 k-points) on 16 vCPUs (AMD EPYC).", "r²SCAN single point with band energies, 2 runs (74 atoms, 16 k-points): 33 s (bands at 27 k-points) and 51 s (bands at 64 k-points) on 16 vCPUs (AMD EPYC).", "r²SCAN+SOC single point with band energies (74 atoms, 16 k-points, with a search for the band edges over many further k-points): 5.7 min on 16 vCPUs (AMD EPYC).", "Together these used 2.7 vCPU-hours.", "Of these, the runs added for a study of the band edges with spin–orbit coupling (methods run: r²SCAN, r²SCAN+SOC) used 2.1 vCPU-hours.", "A calculation may also rest on runs that weren't added for it."]}}